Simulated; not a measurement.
{"formula": "SrLa2P", "space_group": "R3m", "property": "magnetic ground state among collinear orders", "method": {"name": "r²SCAN+rVV10", "program": "dft", "known_error": "On metals with no moment on V to Ni or in an f shell in our tests, it told rightly whether a magnet has a net moment or is an antiferromagnet in 4 of 7, gave moments to 7 of 18 that have no magnetic order, and made weak magnets' moments several times too large. Its competing phases and elements may have used any of our builds. Put on one zero, their energies agreed within 0.13 meV per atom in nine of ten, but about one magnetic run in fifty ended in another state."}, "notes": ["The moments are spins alone, and a site's is that within a sphere whose radius is about 0.4 of its atom's shortest bond.", "A label such as La2 counts that element's sites, in the structure's order.", "r²SCAN+rVV10 can give a metal moments that are too large, or that the real one lacks, and can choose the wrong order."], "caution": "Some of these results are doubtful; see the notes after them.", "structure": {"cell": {"a": 4.165, "c": 31.12}, "sites": [["Sr", "3a", 0, 0, 0], ["La", "3a", 0, 0, 0.2191], ["La", "3a", 0, 0, 0.4463], ["P", "3a", 0, 0, 0.8325]], "relaxed_in": "r²SCAN+rVV10", "starting_structure": "a calculated one from the Alexandria database"}, "values": {"magnetic_order": "ferromagnetic", "kind_of_order_is_decided_in_this_method": true, "net_moment_μB_per_formula_unit": 0.84, "magnetisation_T": 0.063, "site_moments_μB": {"La2": 0.15}, "spin_polarisation_at_fermi_level_percent": -35, "list_of_orders": [{"order": "parallel spins", "energy_meV_per_magnetic_atom": 0}, {"order": "spins opposed in all of the Sr–Sr pairs at 10.65 Å (0.2 μB on Sr)", "energy_meV_per_magnetic_atom": 61}, {"order": "no moments", "energy_meV_per_magnetic_atom": 230}]}, "ground_state": {"method": "r²SCAN+rVV10", "program": "dft", "energy_above_hull_meV_per_atom": 55}, "notes_on_the_results": {"notes": ["By their coarse meshes of k-points, the list's energies can be several meV off.", "The polarisation is averaged over about 0.1 eV, and is negative since it favours the minority spin.", "This is the lowest state found from five collinear starts. The list's distances and energies, per magnetic atom, are from rougher runs with fewer k-points, on the structure relaxed from parallel spins. With the two compared states relaxed and with the full k-points, the best other state lies 61 meV per magnetic atom higher. Most of the moment lies outside the spheres of the atoms that count as magnetic, so these energies aren't couplings between those atoms' spins. The atoms that count as magnetic here are half of the La."]}}